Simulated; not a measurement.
{"formula": "Ce6Mg23P", "space_group": "Fm-3m", "property": "Bader charges", "method": {"name": "r²SCAN, with Bader's analysis of the density", "program": "our DFT code", "known_error": "In our tests on over 100 crystals, our DFT code's and VASP's mean charges of an element differed by 0.01 e in the median, and by about 0.3 e at most, in perchlorates, where our DFT code's match a calculation with all the electrons."}, "notes": ["Sites are numbered by element in the order of the structure's list, and are given only where an element's atoms differ by 0.05 e or more.", "A Bader charge is not an oxidation state: in a salt it's usually smaller, and in an alloy it also counts how the atoms share the space.", "Our own script averages the atoms' charges, and gives any maximum of the density on a bond between two like atoms of a non-metal or metalloid to those atoms.", "Electrons between the atoms, as in an electride, count as an atom's unless the density has a maximum there.", "The remaining notes are on the crystal's structure and ground state.", "r²SCAN leaves the 4f electron of trivalent Ce at the Fermi level, which can make an insulator a metal. A partly filled 4f shell has several states in r²SCAN, and a calculation can end in one that is up to 0.1 eV per atom above the lowest.", "r²SCAN can give a metal moments that are too large, or that the real one lacks, and can choose the wrong order."], "caution": "The crystal's structure or ground state is in some doubt; see the notes after the results.", "values": {"mean_charges_e": {"Ce": 1.11, "Mg": -0.21, "P": -1.89}, "charges_of_unlike_sites_e": {"Mg1": 0.16, "Mg2": -0.06, "Mg3": 0.23, "Mg4": -0.8}, "mean_basin_volumes_Å3": {"Ce": 28.3, "Mg": 24.7, "P": 30.3}}, "structure": {"cell": {"a": 14.541}, "sites": [["Ce", "24e", 0.3, 0, 0], ["Mg", "4a", 0, 0, 0], ["Mg", "24d", 0, 0.25, 0.25], ["Mg", "32f", 0.1216, 0.1216, 0.1216], ["Mg", "32f", 0.328, 0.328, 0.328], ["P", "4b", 0.5, 0.5, 0.5]], "relaxed_in": "r²SCAN", "starting_structure": "a measured one from the Crystallography Open Database"}, "ground_state": {"method": "r²SCAN", "program": "our DFT code", "energy_above_hull_meV_per_atom": 0, "magnetic_order": "ferromagnetic", "kind_of_order_is_decided_in_this_method": false}, "notes_on_the_results": {"notes": ["The remaining notes are on the crystal's structure and ground state.", "The magnetic order is undecided, since the lowest states are too close to rank with confidence."]}, "run_times": {"this_property": ["Our DFT code, r²SCAN single point with Bader charges (30 atoms, 128 k-points, spin-polarised): 2.0 min on 16 vCPUs (AMD EPYC)."]}}